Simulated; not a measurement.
{"formula": "BaTaO2N", "space_group": "P4/mmm", "property": "dielectric response", "method": {"name": "r²SCAN perturbation theory, at 0 K", "program": "dft", "known_error": "In our tests against measurements, in r²SCAN, electronic permittivities over 5, in transition metals' compounds, were typically 16% too high (12 crystals)."}, "notes": ["In our tests on crystals that have gaps under 1.5 eV and no Pb or Bi, the electronic permittivity was up to 40% off.", "The indices and the reflectance, at normal incidence, hold well below the gap and above the vibrations, and the polarisability is by Clausius and Mossotti's relation. A single permittivity is a mean over directions, and the single index and the reflectance follow from the mean electronic permittivity. The principal indices are listed lowest first, and the birefringence is their spread.", "Tensors have x along a and y in the plane of a and b, and a Born tensor is that of the atom at its site's listed position, with a row for each direction of the field.", "The listed frequencies are harmonic, at Γ and transverse, with each degenerate set given once, and a negative one is imaginary. Stability away from Γ wasn't calculated.", "The values leave out spin–orbit coupling."], "caution": "Some of these results are doubtful; see the notes after them.", "values": {"static_permittivity": null, "electronic_permittivity": 8.12, "ionic_permittivity": null, "refractive_index": 2.85, "principal_refractive_indices": [2.51, 2.51, 3.429], "birefringence": 0.919, "reflectance_below_the_gap": 0.231, "electronic_polarisability_Å3_per_formula_unit": 11.6, "static_permittivity_tensor": null, "electronic_permittivity_tensor": [[6.3, 0, 0], [0, 6.3, 0], [0, 0, 11.8]], "born_charges_e": [{"site": "Ba", "mean": 2.72, "tensor": [[2.92, 0, 0], [0, 2.92, 0], [0, 0, 2.32]]}, {"site": "Ta", "mean": 9.61, "tensor": [[7.72, 0, 0], [0, 7.72, 0], [0, 0, 13.37]]}, {"site": "O", "mean": -3.48, "tensor": [[-5.79, 0, 0], [0, -1.88, 0], [0, 0, -2.77]]}, {"site": "N", "mean": -5.36, "tensor": [[-2.97, 0, 0], [0, -2.97, 0], [0, 0, -10.15]]}], "infrared_active_frequencies_cm-1": [-312, -152, 135, 144, 236, 504, 523], "permittivity_that_each_adds": null, "other_optical_frequencies_cm-1": [301], "highest_polar_longitudinal_frequency_cm-1": 739}, "structure": {"cell": {"a": 4.101, "c": 4.104}, "sites": [["Ba", "1a", 0, 0, 0], ["Ta", "1d", 0.5, 0.5, 0.5], ["O", "2e", 0, 0.5, 0.5], ["N", "1c", 0.5, 0.5, 0]], "relaxed_in": "r²SCAN", "starting_structure": "a calculated one from the Materials Project"}, "ground_state": {"method": "r²SCAN", "program": "dft", "energy_above_hull_meV_per_atom": 76, "magnetic_order": "none"}, "notes_on_the_results": {"notes": ["The least direct gap is only 0.72 eV in r²SCAN, whose gaps are usually too narrow, so the electronic permittivity and the figures that grow with it may be too large. In our tests r²SCAN's ε∞ was 7% above measurement in GaAs, but 29% in Cu₂O, whose band edge has d states.", "The static permittivity is too unsure to count as a result. A vibration at Γ is imaginary, at 312i cm⁻¹, so in r²SCAN the crystal would distort, unless zero-point motion or heat holds it. The ions' response holds only at a minimum. Moving the atoms along the vibration at 312i cm⁻¹ would lower the space group to P4mm. From the electrons and the real vibrations alone, the static permittivity would be 13.8 in the plane of a and b and 21.8 along c, with a mean of 16.5. That leaves out a polar vibration that came out imaginary or at zero, so a real crystal's value may be far higher for a field along that vibration's dipole.", "The lowest optical vibration's kinetic energy is 46% N, 31% O and 23% Ta, and the highest one's 77% O and 23% N.", "The structure's symmetry forbids piezoelectricity.", "The remaining notes are on the crystal's structure and ground state.", "The crystal lies 76 meV per atom above another structure of this formula, one from our own calculations in space group P3_121.", "At its size, the gap in r²SCAN is typically 20 to 40% too narrow, by our tests, and can be under half the real one."]}, "run_times": {"this_property": ["r²SCAN DFPT Γ-point phonons, permittivity and Born charges with their ground state (5 atoms, 588 k-points, 3,211-point k-mesh for the density and further k-points of its own for the field's response): 19 s on 16 vCPUs (AMD EPYC)."]}}